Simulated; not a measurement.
{"series": "Permittivity and gap: perovskite KMO₃, as a (110) film at −2% biaxial strain", "what_changes": "M", "about": "These values are gathered from the members' own records, and the series may have further members that aren't given here. A pair of members is compared in the methods that have both. The methods disagree on it if two put it in opposite orders, each by more than any stated margin, and it's otherwise too close to tell if one is within that margin. Signs are counted likewise. A percentage is null where the mean size is within the margin. Agreement between methods doesn't show that they're right.", "quantities": [{"quantity": "1000 over the static permittivity normal to the film", "methods_and_checks": [{"for": ["Nb"], "about": "DFT in VASP at 0 K, in small ordered cells, from structures that the learned potential PET-MAD proposed. Each functional has its own relaxations. A ferroelectric cell's permittivity is that of one frozen domain. So a dopant or strain that makes it more polar can lower it here, and yet raise it at room temperature, by bringing the Curie point nearer. No such permittivity has a check against measurements. Of the checks against measurements that bear on such cells, r²SCAN+rVV10 passed 2 and missed 3, as the members' records say."}, {"for": ["Ta"], "about": "DFT in VASP at 0 K, in small ordered cells, from structures that the learned potential PET-MAD proposed. Each functional has its own relaxations. A ferroelectric cell's permittivity is that of one frozen domain. So a dopant or strain that makes it more polar can lower it here, and yet raise it at room temperature, by bringing the Curie point nearer. No such permittivity has a check against measurements. Of the checks against measurements that bear on such cells, r²SCAN+rVV10 passed 2 and missed 3, as the members' records say. "}]}, {"quantity": "1000 over the mean static permittivity", "methods_and_checks": [{"for": ["Nb"], "about": "DFT in VASP at 0 K, in small ordered cells, from structures that the learned potential PET-MAD proposed. Each functional has its own relaxations. A ferroelectric cell's permittivity is that of one frozen domain. So a dopant or strain that makes it more polar can lower it here, and yet raise it at room temperature, by bringing the Curie point nearer. No such permittivity has a check against measurements. Of the checks against measurements that bear on such cells, r²SCAN+rVV10 passed 2 and missed 3, as the members' records say."}, {"for": ["Ta"], "about": "DFT in VASP at 0 K, in small ordered cells, from structures that the learned potential PET-MAD proposed. Each functional has its own relaxations. A ferroelectric cell's permittivity is that of one frozen domain. So a dopant or strain that makes it more polar can lower it here, and yet raise it at room temperature, by bringing the Curie point nearer. No such permittivity has a check against measurements. Of the checks against measurements that bear on such cells, r²SCAN+rVV10 passed 2 and missed 3, as the members' records say. "}]}, {"quantity": "the permittivity between fields of ±1 MV/cm normal to the film", "methods_and_checks": ["DFT in VASP at 0 K, in small ordered cells, from structures that the learned potential PET-MAD proposed. Each functional has its own relaxations. Of the checks against measurements that bear on such cells, r²SCAN+rVV10 passed none and missed 1, as the members' records say."]}, {"quantity": "the gap, in eV", "methods_and_checks": ["DFT in VASP at 0 K, in small ordered cells, from structures that the learned potential PET-MAD proposed. Each functional has its own relaxations, but for the hybrids and any G₀W₀, which are on the r²SCAN+rVV10 structures. Of the checks against measurements that bear on such cells, HSE06 passed 1 and missed none, as the members' records say."], "agreement": {"margin": 0.02, "all methods": {"on_each_pair's_order": {"agree": 1, "disagree": 0}}, "PBEsol against r²SCAN+rVV10": {"on_each_pair's_order": {"agree": 1, "disagree": 0}, "mean_difference": -0.475, "mean_absolute_difference_as_percent_of_the_mean_size": 19.2}, "LDA against r²SCAN+rVV10": {"on_each_pair's_order": {"agree": 1, "disagree": 0}, "mean_difference": -0.54, "mean_absolute_difference_as_percent_of_the_mean_size": 21.8}, "HSE06 against r²SCAN+rVV10": {"on_each_pair's_order": {"agree": 1, "disagree": 0}, "mean_difference": 0.955, "mean_absolute_difference_as_percent_of_the_mean_size": 38.5}, "dielectric-dependent hybrid against r²SCAN+rVV10": {"on_each_pair's_order": {"agree": 1, "disagree": 0}, "mean_difference": 1.12, "mean_absolute_difference_as_percent_of_the_mean_size": 45.4}, "G₀W₀ against r²SCAN+rVV10": {"on_each_pair's_order": {"agree": 1, "disagree": 0}, "mean_difference": 1.22, "mean_absolute_difference_as_percent_of_the_mean_size": 49.2}}}]}